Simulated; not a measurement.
{"formula": "MoAl4", "space_group": "Cm", "property": "surface energy and work function", "of": {"face": "(0 1 0)", "terminations": ["Al, with 2 Al at 0.29 Å beneath it as cut", "Mo, with Al at 0.22 Å beneath it as cut"]}, "method": {"name": "r²SCAN on a slab", "program": "dft", "known_error": "In our r²SCAN tests, work functions were 0.2 eV too low on average and up to 0.7 (37 faces of 16 crystals), and five elements' mean surface energies within 21% of measurement; compounds' are untested."}, "notes": ["The surface stress is rough: in our test on one face of a metal, it went from 0.8 to 1.9 N/m with the mesh and the thickness.", "The cut breaks 29.8 Al–Al (2.75 to 3.23 Å) and 14.9 Mo–Al (2.69 to 2.78 Å) bonds per nm², for the two new faces together.", "The slab's two sides differ, so its energy and stress are their means, and any pair of numbers is in the order of the terminations.", "The slab is bare and stoichiometric. A learned potential (PET-OMat) chose its cut and starting positions, from which r²SCAN relaxed it, with its middle held. A reconstruction may have been missed, and no other thickness was tried."], "values": {"mean_surface_energy_J_per_m2": 1.6, "work_function_eV": [3.95, 4.35], "mean_tensile_surface_stress_averaged_over_directions_N_per_m": 1.6, "outer_atoms_move_out_from_slab_middle_A": [{"Al": -0.06}, {"Mo": -0.33}]}, "structure": {"cell": {"a": 5.239, "b": 17.703, "c": 5.194, "beta": 99.67}, "sites": [["Mo", "2a", 0, 0, 0], ["Mo", "4b", 0.1579, 0.3629, 0.6616], ["Al", "2a", 0.4883, 0, 0.8419], ["Al", "2a", 0.8433, 0, 0.4811], ["Al", "4b", 0.171, 0.1176, 0.7743], ["Al", "4b", 0.2924, 0.2336, 0.4127], ["Al", "4b", 0.3147, 0.3755, 0.1841], ["Al", "4b", 0.3353, 0.0768, 0.302], ["Al", "4b", 0.4655, 0.2492, 0.9204]], "relaxed_in": "r²SCAN", "starting_structure": "a calculated one from the Materials Project", "slab": {"atoms": 30, "thickness_A": 17.7, "surface_cell": {"a": 5.19, "b": 5.24, "gamma": 99.7}}}, "ground_state": {"method": "r²SCAN", "program": "dft", "energy_above_hull_meV_per_atom": 44, "magnetic_order": "none"}, "run_times": {"this_property": ["The learned potential PET-OMat, screening and relaxations of candidate slabs, 3 runs (at most 112 atoms): from 72 s (1 face) to 4.0 min (15 faces) on 16 vCPUs (Intel Xeon), summing to 6.8 min.", "r²SCAN relaxation in a fixed cell, 4 runs (cell with vacuum): from 3.1 min (45 atoms, 28 k-points, 5 steps) to 7.2 min (45 atoms, 28 k-points, 6 steps) on 16 vCPUs, summing to 21 min.", "r²SCAN single point, 7 runs: from 41 s (15 atoms, 990 k-points) to 91 s (45 atoms, 66 k-points, cell with vacuum) on 16 vCPUs, summing to 7.2 min.", "Together these used 9.3 vCPU-hours.", "These runs were for 4 cuts of its faces together."]}}